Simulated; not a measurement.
{"formula": "C6H7ClN4O2", "space_group": "C2/c", "property": "orbital make-up of the electronic states", "method": {"name": "r²SCAN+rVV10, with Löwdin's projections of the states", "program": "our DFT code", "known_error": "In our tests on 61 crystals, our DFT code and VASP agreed within 0.05 eV on a centre and 1 point on a share nine times in ten, but another choice of orbitals often changes a share by 10 to 60% of itself, and typically moves a centre by 0.1 eV, or by 0.3 for an early metal's d and 0.7 for a metal's p."}, "notes": ["Our DFT code projects the states on free atoms' orbitals, made orthogonal by Löwdin's method, and our own script averages over energy, so counts and shares are approximate.", "A shell's centre is the mean energy of the middle 80% of its filled states, over all its element's atoms, and its marks are the means around their 10% and 90% points. Its count includes its share of the bonds, so a formally empty shell has one too.", "Energies are from the valence-band top, and states are counted down to −12 eV. A shell may have gaps between its marks, so its centre is a mean and needn't be a level. Weight in a distant band can pull a mark far out, and the centre too.", "The shares of the highest filled and the lowest empty state are means over any states that are degenerate with them. Those within 0.3 eV can differ, since a flatter band nearby can outweigh that state.", "The rest of the states lies in shells that aren't named, such as most elements' outer s, or in no orbital, as between the atoms.", "The remaining notes are on the crystal's structure and ground state.", "In a crystal of molecules, the gap in r²SCAN+rVV10 was typically 35 to 45% narrower than by G₀W₀ in our tests."], "caution": "Some of these results are doubtful; see the notes after them.", "values": {"filled_shells": {"C 2p": {"electrons_per_atom": 2.6, "centre_eV": -5.72, "lower_mark_eV": -10.2, "upper_mark_eV": -2.4}, "H 1s": {"electrons_per_atom": 0.7, "centre_eV": -5.41, "lower_mark_eV": -10.0, "upper_mark_eV": -2.8}, "O 2p": {"electrons_per_atom": 4.4, "centre_eV": -3.63, "lower_mark_eV": -8.5, "upper_mark_eV": -1.3}, "N 2p": {"electrons_per_atom": 3.0, "centre_eV": -4.89, "lower_mark_eV": -9.4, "upper_mark_eV": -0.6}, "Cl 3p": {"electrons_per_atom": 5.0, "centre_eV": -3.33, "lower_mark_eV": -6.8, "upper_mark_eV": -1.6}}, "shares_within_0.3_eV_of_the_valence_band_top_percent": {"N 2p": 58, "C 2p": 23, "H 1s": 10, "O 2p": 8, "Cl 3p": 1, "the rest": 1}, "shares_within_0.3_eV_of_the_conduction_band_bottom_percent": {"O 2p": 39, "N 2p": 33, "C 2p": 22, "H 1s": 2, "Cl 3p": 2, "the rest": 3}, "shares_of_the_highest_filled_state_percent": {"N 2p": 58, "C 2p": 24, "H 1s": 9, "O 2p": 8, "the rest": 1}, "shares_of_the_lowest_empty_state_percent": {"O 2p": 40, "N 2p": 32, "C 2p": 22, "H 1s": 2, "Cl 3p": 1, "the rest": 3}}, "structure": {"cell": {"a": 19.561, "b": 3.655, "c": 23.671, "beta": 113.73}, "sites": [["C", "8f", 0.0232, 0.102, 0.3882], ["C", "8f", 0.0541, 0.227, 0.064], ["C", "8f", 0.0993, 0.0627, 0.6625], ["C", "8f", 0.1057, -0.015, 0.3356], ["C", "8f", 0.1151, 0.076, 0.1134], ["C", "8f", 0.1553, 0.2572, 0.4399], ["H", "8f", 0.063, 0.3404, 0.0251], ["H", "8f", 0.1085, 0.2157, 0.3073], ["H", "8f", 0.0618, 0.1995, 0.8074], ["H", "8f", 0.1374, 0.44, 0.4674], ["H", "8f", 0.1598, -0.1515, 0.353], ["H", "8f", 0.1916, 0.3988, 0.4222], ["H", "8f", 0.187, 0.0321, 0.4692], ["O", "8f", 0.1919, 0.2608, 0.0675], ["O", "8f", 0.2395, 0.0772, 0.6494], ["N", "8f", 0.014, 0.2392, 0.4382], ["N", "8f", 0.0324, 0.0468, 0.6618], ["N", "8f", 0.0911, 0.1147, 0.3879], ["N", "8f", 0.1864, 0.0858, 0.1103], ["Cl", "8f", 0.1657, 0.2581, 0.7276]], "relaxed_in": "r²SCAN+rVV10", "starting_structure": "a measured one from the Crystallography Open Database"}, "ground_state": {"method": "r²SCAN+rVV10", "program": "our DFT code", "energy_above_hull_meV_per_atom": 422, "magnetic_order": "none"}, "notes_on_the_results": {"notes": ["What a shell has below the lowest energy that is counted, as in the 2s bands of N, O and F, is left out, so its count can be short. That limit may run through a band here, so the marks and centres of C 2p and H 1s may depend on it."]}, "run_times": {"this_property": ["Our DFT code, r²SCAN+rVV10 single point with density of states (80 atoms, 7×7×7 k-mesh, 16×16×16 k-mesh for the density of states): 32 min on 16 vCPUs (Intel Xeon)."]}}